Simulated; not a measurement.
{"formula": "Y7Rh2Te2", "space_group": "Imm2", "property": "optical response and colour of a metal", "method": {"name": "r²SCAN", "program": "dft", "known_error": "In our tests on 21 metals, its reflectance near 633 nm missed the measured one by 4 percentage points in the median, but by 19 to 28 in copper, TiN and AuAl₂, and in an earlier test by 38 in VN."}, "notes": ["The spectrum is that of independent particles, without local fields or spin–orbit coupling. The free electrons' damping isn't calculated, but taken as 0.1 eV. The transitions between bands are smeared by 0.1 eV, and their lifetimes, which would smooth peaks and dips, are left out.", "A reflectance is a flat surface's at normal incidence, and the colour is that of its mirror reflection in daylight. They and ε are means over polarisations. The film is free-standing and has that mean ε, and the sunlight is AM1.5G. The sphere is far smaller than the wavelength, and a value for a range is a mean over photon energy. The dip is the lowest clear local minimum from 390 to 750 nm, and its place is only rough.", "The lowest plasmon is taken as the first energy at which ε₁ rises through zero with an ε₂ under 2, or under 5 if that zero is sharp. The strongest peak of energy loss can lie far higher. Over 8 eV ε₁ often grazes zero, so the plasmon can be many eV wide, and another zero could have counted. Its energy hasn't been tested against measurement."], "structure": {"cell": {"a": 3.945, "b": 15.775, "c": 9.565}, "sites": [["Y", "2a", 0, 0, 0], ["Y", "4d", 0, 0.1301, 0.4132], ["Y", "4d", 0, 0.3156, 0.6216], ["Y", "4d", 0, 0.3544, 0.2656], ["Rh", "4d", 0, 0.2395, 0.927], ["Te", "2a", 0, 0, 0.6612], ["Te", "2b", 0, 0.5, 0.7602]], "relaxed_in": "r²SCAN", "starting_structure": "a calculated one, made by putting other elements into a structure from the Materials Project or the Crystallography Open Database and relaxing it with the learned potential PET-OMat"}, "values": {"unscreened_plasma_energy_of_free_electrons_eV": 1.3, "least_unscreened_plasma_energy_over_polarisations_eV": 0.83, "polarisation_of_plasmon_and_onset": "along a", "lowest_plasmon_eV": 13.96, "interband_onset_eV": null, "reflectance_percent": {"450 nm": 37, "550 nm": 36, "633 nm": 45, "650 nm": 46}, "permittivity_at_633_nm": {"ε1": -0.18, "ε2": 11}, "dip_in_reflectance": {"wavelength_nm": 530, "reflectance_percent": 36}, "interband_ε2": {"0.5 eV": 50, "0.75 eV": 36, "1 eV": 32, "1.25 eV": 25, "1.5 eV": 17, "2 eV": 11, "3 eV": 10, "5 eV": 7.4}, "plasmonic_quality_−ε1/ε2_at_633_nm": 0.02, "colour_CIELAB": {"L*": 68, "a*": 5, "b*": 1, "C*": 6}, "sunlight_absorbed_by_an_opaque_piece_percent": 51, "daylight_through_a_10_nm_film_percent": 42, "width_of_hyperbolic_range_eV": 0.0, "absorption_of_a_small_sphere_in_water_um2_per_um3": {"400 to 700 nm": 19, "700 to 1350 nm": 7.0}, "mean_interband_ε2_from_800_to_2500_nm": 31}, "ground_state": {"method": "r²SCAN", "program": "dft", "energy_above_hull_meV_per_atom": 0, "magnetic_order": "none"}, "notes_on_the_results": {"notes": ["The free electrons' plasma energy is 1.30 eV (1.9 along a, 0.8 along b and 1.0 along c). The plasmon is given for light polarised along a, where the crystal conducts best. That polarisation's ε₁ first rises through zero at 0.41 eV, but with an ε₂ of 52 that is too damped to count as a plasmon. The lowest zero that is sharp, or has little loss, is the plasmon at 13.96 eV.", "For light polarised along a, the ε₂ of the transitions between bands is already over 1 at 0.3 eV, the lowest energy that is looked at, so no onset is given. A clear window, in which it stays under 1 just above the plasmon, is looked for only where the plasmon lies under 5 eV.", "At 633 nm, by axis, ε is −1.8 + 11i along a, 2.0 + 11i along b and −0.78 + 12i along c. Depending on the polarisation, it reflects 48% along a, 40% along b and 46% along c, a contrast of 7 points by the unrounded values.", "The absorption of a small sphere of it in water has no strong, clear peak between 0.5 and 5 eV, but rises to 59 μm² per μm³ by 5 eV. The sphere's plasmon needs ε₁ near −3.5 and a small ε₂.", "From 1.05 eV to 2.15 eV, ε₁ is negative for one polarisation and positive for another, and that is the widest of several such stretches. But to count as hyperbolic it has to be larger in size than ε₂ in both, and no such range is 0.05 eV wide. Within that stretch it comes nearest at 1.48 eV, where ε is −3.4 + 18i along a, 5.0 + 17i along b and −5.2 + 16i along c."]}, "run_times": {"this_property": ["r²SCAN single point with independent-particle optics (11 atoms, 216 k-points, 108-point k-mesh for the optics, 201 bands, k·p interpolation between the k-points): 3.4 min on 4 vCPUs (AMD EPYC)."]}}